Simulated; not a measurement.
{"material": "TiZn₃ on GaN(000-1)", "family": "contacts to nitride semiconductors", "design": {"semiconductor": "GaN", "face": "(000-1)", "contact": "TiZn3"}, "name": "TiZn₃ on GaN(000-1)", "semiconductor": "GaN", "semiconductor_face": "(000-1)", "contact": "TiZn3", "contact_structure": "relaxed from COD 1527931", "contact_space_group": "Pm-3m", "spin": "none, so any magnetic order is left out", "terminating_element": null, "segregated_element": null, "method": "Periodic cells of alternating semiconductor and contact, each with two interfaces and its own orientation of the contact, which takes the strain. The learned potential PET-MAD chose each cell's endings and arrangement. Our DFT code then relaxed all but the semiconductor's middle in r²SCAN (PAW, 480 eV). A barrier joins r²SCAN's Fermi level to the bulk's HSE06 band edges through the electrostatic potential in that middle, with spin–orbit coupling in the valence edge. It is the named face's, and the interface energy is the mean of that face's and the opposite one's. The interface energy is against the bulk semiconductor and the strained contact, whose strain energy is the learned potential's, at the chemical potentials given, which are in the middle of any range that is left free, and against the pure element for any added atoms. That with no reservoir has each cell at the potentials that favour it least, of those that the two crystals allow. A relaxation has settled once its forces are under 0.12 eV/Å and the next step promises under 0.03 eV, or once they are under 0.35 eV/Å and two steps have gained under 0.03 eV.", "check_against_measurements": {"summary": "This method failed its comparison with measurements on such contacts. Against published electron barriers of 13 contacts on GaN and AlN, it was 1.16 eV off (root mean square), though studies of n-type and p-type layers differ by more than that among themselves. Within one study, the difference between two contacts was 1.00 eV off, which is worse than the 0.42 eV of predicting none. AlGaN₂, BN, most compounds and interface energies are unchecked. That comparison came before the search was made to favour stoichiometric faces, and a rerun of most of its cases was still worse than predicting none. The calculated gaps of GaN and AlN are 3.15 and 5.61 eV, against a measured 3.43 (Liu et al., MRS Proceedings) and 6.02 (Physical Review B 82, 075208, 2010). So these values are this method's, and aren't known to be a real contact's.", "properties": {}}, "notes": ["on this polar face the barrier is rough, as the potential's slope in the semiconductor's middle is followed in a straight line to the face", "every interface is clean and at 0 K; the search lets the outer 3 to 4 Å of each crystal mix, which for a reactive metal can take up most or all of the contact, as that may be only 11 Å thick", "the search is short and can miss the lowest arrangement, and the barriers have no image lowering or band bending", "the k-mesh is shifted to leave out the zone's centre, so states at a band's very edge aren't sampled; a negative barrier means that the Fermi level lies in the band, and its size is rough", "VASP supplied the band edges' small steps from the k-mesh to the true extrema, and the spin–orbit shift", "in choosing the cells, any more or less N than a stoichiometric face has was priced at whichever end of the semiconductor's range of chemical potentials favours it least", "the search could add or remove outer atoms, so the element that meets the contact needn't be the one that usually ends this face"], "caution": "Some of these results are doubtful; see the notes after them.", "electron_barrier_eV": 1.22, "hole_barrier_eV": 1.93, "hse06_band_gap_eV": 3.15, "interface_energy_J_per_m2": 0.36, "interface_energy_with_no_reservoir_J_per_m2": 1.04, "values_are": "means over the cells", "cells_without_a_result": 0, "barrier_standard_error_eV": 0.4, "barrier_standard_error_is": "from these cells' scatter", "chemical_potentials_against_the_elements_eV": {"Ga": -0.65, "N": -0.65, "Ti": -0.45, "Zn": -0.15}, "cells": [{"contact_face": "(111)", "contact_strains_percent": [0.7, 0.7], "area_angstrom2": 26.4, "formula": "Ga26N27Ti6Zn18", "electron_barrier_eV": 1.62, "hole_barrier_eV": 1.53, "interface_energy_J_per_m2": 0.56, "rough_electron_barrier_at_the_opposite_face_eV": 0.42, "k_mesh": [6, 6, 1], "largest_force_eV_per_angstrom": 0.101, "relaxation_settled": true, "thickest_mixed_layer_angstrom": 0.2, "contact_atoms": 24, "contact_atoms_over_3.6_angstrom_from_the_semiconductors": 17, "structure_from_the_learned_potential": {"lattice_angstrom": [[4.783, 2.761, 0.0], [-4.783, 2.761, 0.0], [1.616, -0.555, 36.809]], "species": ["Ti", "Zn", "Zn", "Zn", "Zn", "Zn", "Zn", "Ti", "Ga", "N", "Ti", "N", "Ga", "N", "N", "Ga", "Ga", "N", "N", "Ga", "Ga", "Ga", "Ga", "N", "N", "N", "Ga", "Ga", "Ga", "N", "N", "N", "Ga", "Ga", "Ga", "N", "N", "N", "Ga", "Ga", "Ga", "N", "N", "N", "Ga", "Ga", "Ga", "N", "N", "N", "Ga", "Ga", "Ga", "N", "N", "N", "Ga", "Ga", "Ga", "N", "N", "N", "Zn", "Zn", "Zn", "Zn", "Zn", "Zn", "Ti", "Zn", "Ti", "Zn", "Zn", "Zn", "Ti", "Zn", "Zn"], "cartesian_positions_angstrom": [[3.149, 3.346, -15.417], [0.761, 4.669, -15.385], [0.775, 1.927, -15.353], [-1.621, 3.344, -15.351], [-0.03, 0.503, -13.274], [2.396, 2.011, -13.131], [-2.427, 1.99, -13.129], [-0.01, 3.294, -13.088], [1.619, 2.759, -10.823], [0.003, 3.71, -10.134], [0.019, 0.053, -10.681], [3.194, 3.682, -10.035], [-1.616, 2.767, -10.829], [1.604, 0.922, -10.016], [-1.584, 2.76, -7.47], [3.182, 3.682, -8.075], [1.605, 0.921, -8.066], [4.783, 2.75, -7.478], [1.588, 2.763, -7.47], [0.001, 3.672, -8.099], [-1.59, 2.762, -5.498], [0.0, -0.004, -5.5], [1.593, 2.763, -5.498], [-3.188, 3.68, -4.886], [3.189, 3.68, -4.884], [0.001, 3.681, -4.878], [-3.188, 3.682, -2.917], [3.188, 3.682, -2.917], [0.0, 3.682, -2.917], [-1.594, 2.761, -2.277], [0.0, 0.0, -2.277], [1.594, 2.761, -2.277], [-1.594, 2.761, -0.32], [0.0, 0.0, -0.32], [1.594, 2.761, -0.32], [-3.188, 3.682, 0.32], [3.188, 3.682, 0.32], [0.0, 3.682, 0.32], [-3.188, 3.682, 2.277], [3.188, 3.682, 2.277], [0.0, 3.682, 2.277], [-1.594, 2.761, 2.917], [0.0, 0.0, 2.917], [1.594, 2.761, 2.917], [-1.593, 2.764, 4.868], [0.0, 0.002, 4.871], [1.595, 2.764, 4.867], [-3.187, 3.685, 5.507], [3.186, 3.685, 5.508], [0.001, 3.681, 5.508], [0.002, 3.678, 7.459], [3.181, 3.688, 7.459], [1.6, 0.928, 7.458], [-0.001, 0.004, 8.074], [-1.594, 2.764, 8.105], [1.594, 2.764, 8.113], [0.001, 0.006, 10.005], [-1.593, 2.767, 10.064], [1.595, 2.767, 10.076], [-3.189, 3.683, 10.678], [-1.59, 0.927, 10.677], [-0.003, 3.69, 10.676], [-3.443, 3.5, 12.598], [-1.305, 0.798, 12.598], [-0.034, 3.998, 12.597], [2.423, 1.401, 14.74], [-2.432, 1.398, 14.734], [-0.002, 2.718, 14.734], [-0.003, -0.001, 14.76], [-3.173, 2.754, 16.977], [1.591, 2.764, 16.95], [-0.796, 1.39, 16.979], [-0.809, 4.139, 16.983], [3.175, 2.757, 19.191], [-1.588, 2.751, 19.227], [0.795, 4.142, 19.194], [0.812, 1.391, 19.192]]}, "structure_relaxed_in_r2scan": {"lattice_angstrom": [[4.783, 2.761, 0.0], [-4.783, 2.761, 0.0], [1.623, -0.578, 36.814]], "species": ["Ti", "Zn", "Zn", "Zn", "Zn", "Zn", "Zn", "Ti", "Ga", "N", "Ti", "N", "Ga", "N", "N", "Ga", "Ga", "N", "N", "Ga", "Ga", "Ga", "Ga", "N", "N", "N", "Ga", "Ga", "Ga", "N", "N", "N", "Ga", "Ga", "Ga", "N", "N", "N", "Ga", "Ga", "Ga", "N", "N", "N", "Ga", "Ga", "Ga", "N", "N", "N", "Ga", "Ga", "Ga", "N", "N", "N", "Ga", "Ga", "Ga", "N", "N", "N", "Zn", "Zn", "Zn", "Zn", "Zn", "Zn", "Ti", "Zn", "Ti", "Zn", "Zn", "Zn", "Ti", "Zn", "Zn"], "cartesian_positions_angstrom": [[3.152, 3.393, -15.444], [0.753, 4.721, -15.39], [0.8, 1.954, -15.356], [-1.606, 3.376, -15.362], [-0.006, 0.546, -13.275], [2.423, 2.043, -13.148], [-2.429, 2.016, -13.156], [0.005, 3.327, -13.096], [1.595, 2.748, -10.853], [-0.004, 3.715, -10.107], [0.007, 0.053, -10.691], [3.183, 3.666, -10.033], [-1.604, 2.752, -10.86], [1.601, 0.906, -10.02], [-1.587, 2.754, -7.466], [3.177, 3.676, -8.088], [1.603, 0.914, -8.08], [4.78, 2.748, -7.47], [1.585, 2.757, -7.467], [-0.003, 3.668, -8.111], [-1.591, 2.758, -5.502], [-0.001, -0.007, -5.506], [1.59, 2.759, -5.503], [-3.189, 3.677, -4.881], [3.187, 3.677, -4.88], [-0.001, 3.678, -4.875], [-3.188, 3.682, -2.917], [3.188, 3.682, -2.917], [0.0, 3.682, -2.917], [-1.594, 2.761, -2.277], [0.0, 0.0, -2.277], [1.594, 2.761, -2.277], [-1.594, 2.761, -0.32], [0.0, 0.0, -0.32], [1.594, 2.761, -0.32], [-3.188, 3.682, 0.32], [3.188, 3.682, 0.32], [0.0, 3.682, 0.32], [-3.188, 3.682, 2.277], [3.188, 3.682, 2.277], [0.0, 3.682, 2.277], [-1.594, 2.761, 2.917], [0.0, 0.0, 2.917], [1.594, 2.761, 2.917], [-1.594, 2.762, 4.873], [-0.0, 0.001, 4.876], [1.594, 2.762, 4.872], [-3.188, 3.684, 5.505], [3.186, 3.683, 5.506], [0.001, 3.681, 5.506], [0.002, 3.675, 7.463], [3.18, 3.686, 7.463], [1.6, 0.928, 7.462], [-0.0, 0.002, 8.072], [-1.595, 2.763, 8.098], [1.594, 2.763, 8.113], [-0.0, 0.002, 10.01], [-1.595, 2.764, 10.063], [1.594, 2.763, 10.089], [-3.19, 3.677, 10.682], [-1.588, 0.926, 10.679], [-0.006, 3.688, 10.68], [-3.427, 3.461, 12.596], [-1.286, 0.825, 12.593], [-0.07, 3.998, 12.595], [2.429, 1.42, 14.707], [-2.439, 1.41, 14.697], [-0.019, 2.706, 14.704], [-0.008, -0.005, 14.791], [-3.17, 2.772, 16.977], [1.59, 2.79, 16.92], [-0.794, 1.406, 16.978], [-0.814, 4.147, 16.99], [3.164, 2.766, 19.186], [-1.575, 2.757, 19.226], [0.809, 4.151, 19.187], [0.825, 1.408, 19.183]]}}, {"contact_face": "(100)", "contact_strains_percent": [0.7, -3.1], "area_angstrom2": 44.0, "formula": "Ga40N47Ti14Zn30", "electron_barrier_eV": 0.82, "hole_barrier_eV": 2.34, "interface_energy_J_per_m2": 0.17, "rough_electron_barrier_at_the_opposite_face_eV": 0.57, "depth_of_the_deepest_atom_whose_bonding_differs_from_the_bulks_angstrom": 5.2, "k_mesh": [6, 4, 1], "largest_force_eV_per_angstrom": 0.075, "relaxation_settled": true, "thickest_mixed_layer_angstrom": 1.2, "contact_atoms": 44, "contact_atoms_over_3.6_angstrom_from_the_semiconductors": 24, "structure_from_the_learned_potential": {"lattice_angstrom": [[4.783, 2.761, 0.0], [-6.377, 5.523, 0.0], [3.963, -1.918, 37.752]], "species": ["Zn", "Zn", "Zn", "Zn", "Zn", "Zn", "Zn", "Zn", "Ti", "Ti", "Zn", "Ti", "N", "N", "N", "N", "N", "Ti", "Ti", "Ga", "N", "Ga", "N", "N", "N", "Ga", "N", "Ga", "Ga", "Ga", "Ga", "Ga", "Ga", "Ga", "N", "N", "N", "N", "N", "Ga", "Ga", "Ga", "Ga", "Ga", "N", "N", "N", "N", "N", "Ga", "Ga", "Ga", "Ga", "Ga", "N", "N", "N", "N", "N", "Ga", "Ga", "Ga", "Ga", "Ga", "N", "N", "N", "N", "N", "Ga", "Ga", "Ga", "Ga", "Ga", "N", "N", "N", "N", "N", "Ga", "Ga", "Ga", "Ga", "Ga", "N", "N", "N", "N", "N", "Ga", "Ga", "Ga", "Ga", "Ga", "N", "N", "N", "N", "N", "Zn", "Zn", "Ti", "Ti", "Ti", "N", "N", "Zn", "Zn", "Zn", "Zn", "Zn", "Zn", "Zn", "Ti", "Ti", "Ti", "Zn", "Zn", "Zn", "Zn", "Zn", "Zn", "Zn", "Zn", "Zn", "Ti", "Ti", "Ti", "Zn", "Zn", "Zn"], "cartesian_positions_angstrom": [[-5.88, 6.247, -14.915], [-3.487, 7.704, -14.74], [-0.698, 3.037, -14.947], [-2.113, 5.399, -14.976], [1.632, 4.475, -14.488], [0.37, 6.818, -14.889], [-0.779, 5.806, -12.9], [0.714, 2.58, -12.854], [-3.878, 5.984, -12.742], [3.474, 3.184, -12.012], [-2.158, 3.546, -12.985], [0.96, 4.983, -10.936], [-5.642, 6.221, -11.902], [-2.491, 6.751, -11.462], [2.493, 3.898, -10.55], [-3.734, 4.015, -10.024], [-0.517, 4.367, -9.953], [-0.819, 7.538, -10.604], [-2.156, 4.867, -10.751], [2.976, 3.71, -8.653], [-1.628, 8.268, -8.996], [-0.168, 3.787, -8.144], [-3.266, 5.623, -7.446], [-1.705, 2.703, -7.628], [1.492, 2.788, -7.632], [1.298, 0.85, -7.764], [-0.103, 5.604, -7.392], [-3.317, 3.762, -8.067], [-1.674, 6.748, -7.673], [-3.194, 5.514, -5.439], [-1.602, 2.718, -5.591], [-0.011, 5.513, -5.457], [0.035, -0.002, -5.568], [1.61, 2.796, -5.568], [-4.767, 6.481, -4.865], [-3.176, 3.659, -4.892], [-1.596, 6.432, -4.838], [3.198, 3.671, -4.91], [-0.015, 3.65, -4.922], [-4.783, 6.443, -2.917], [-3.188, 3.682, -2.917], [-1.594, 6.443, -2.917], [3.188, 3.682, -2.917], [0.0, 3.682, -2.917], [-3.188, 5.522, -2.277], [-1.594, 2.761, -2.277], [0.0, 5.522, -2.277], [0.0, 0.0, -2.277], [1.594, 2.761, -2.277], [-3.188, 5.522, -0.32], [-1.594, 2.761, -0.32], [0.0, 5.522, -0.32], [0.0, 0.0, -0.32], [1.594, 2.761, -0.32], [-4.783, 6.443, 0.32], [-3.188, 3.682, 0.32], [-1.594, 6.443, 0.32], [3.188, 3.682, 0.32], [0.0, 3.682, 0.32], [-4.783, 6.443, 2.277], [-3.188, 3.682, 2.277], [-1.594, 6.443, 2.277], [3.188, 3.682, 2.277], [0.0, 3.682, 2.277], [-3.188, 5.522, 2.917], [-1.594, 2.761, 2.917], [0.0, 5.522, 2.917], [0.0, 0.0, 2.917], [1.594, 2.761, 2.917], [-3.188, 5.523, 4.865], [-1.596, 2.764, 4.861], [-0.001, 5.521, 4.865], [0.005, 0.003, 4.863], [1.598, 2.769, 4.862], [-4.78, 6.453, 5.503], [-3.19, 3.678, 5.51], [-1.594, 6.446, 5.503], [3.194, 3.687, 5.512], [-0.003, 3.676, 5.517], [3.19, 3.692, 7.453], [-1.592, 6.447, 7.446], [-3.187, 3.677, 7.453], [-0.0, 3.683, 7.463], [1.595, 0.929, 7.445], [-3.189, 5.518, 8.075], [-0.003, 0.01, 8.081], [0.001, 5.52, 8.11], [1.601, 2.774, 8.113], [-1.594, 2.764, 8.145], [-3.186, 5.549, 10.004], [-0.027, 5.525, 10.042], [1.614, 2.751, 10.047], [-6.353, 5.527, 10.019], [-1.599, 2.758, 10.08], [1.603, 0.918, 10.63], [-1.602, 6.462, 10.608], [-3.218, 3.699, 10.707], [0.017, 3.666, 10.737], [3.211, 3.675, 10.768], [1.659, 1.017, 12.592], [-1.739, 6.561, 12.57], [-3.235, 3.798, 12.674], [0.039, 3.64, 12.716], [3.234, 3.623, 12.75], [1.664, 4.67, 13.166], [-1.577, 4.543, 13.014], [-5.287, 4.837, 14.516], [0.359, 1.562, 14.629], [-3.299, 6.972, 14.652], [-1.785, 5.069, 14.999], [1.766, 3.437, 15.248], [-1.584, 2.686, 15.082], [0.636, 5.639, 15.313], [3.842, 3.054, 16.851], [-3.627, 4.897, 16.916], [-0.12, 3.823, 17.068], [1.413, 1.633, 17.097], [-1.247, 6.279, 17.13], [-2.497, 2.461, 17.328], [-5.531, 5.318, 18.935], [-1.897, 4.402, 19.0], [1.884, 3.397, 19.001], [-0.511, 2.021, 18.991], [-3.136, 6.712, 18.944], [0.502, 5.744, 19.004], [3.814, 2.991, 20.968], [-3.775, 4.804, 20.932], [-0.011, 3.917, 20.92], [1.371, 1.622, 20.954], [-1.321, 6.199, 20.981], [-2.385, 2.513, 20.916]]}, "structure_relaxed_in_r2scan": {"lattice_angstrom": [[4.783, 2.761, 0.0], [-6.377, 5.523, 0.0], [4.017, -1.722, 37.719]], "species": ["Zn", "Zn", "Zn", "Zn", "Zn", "Zn", "Zn", "Zn", "Ti", "Ti", "Zn", "Ti", "N", "N", "N", "N", "N", "Ti", "Ti", "Ga", "N", "Ga", "N", "N", "N", "Ga", "N", "Ga", "Ga", "Ga", "Ga", "Ga", "Ga", "Ga", "N", "N", "N", "N", "N", "Ga", "Ga", "Ga", "Ga", "Ga", "N", "N", "N", "N", "N", "Ga", "Ga", "Ga", "Ga", "Ga", "N", "N", "N", "N", "N", "Ga", "Ga", "Ga", "Ga", "Ga", "N", "N", "N", "N", "N", "Ga", "Ga", "Ga", "Ga", "Ga", "N", "N", "N", "N", "N", "Ga", "Ga", "Ga", "Ga", "Ga", "N", "N", "N", "N", "N", "Ga", "Ga", "Ga", "Ga", "Ga", "N", "N", "N", "N", "N", "Zn", "Zn", "Ti", "Ti", "Ti", "N", "N", "Zn", "Zn", "Zn", "Zn", "Zn", "Zn", "Zn", "Ti", "Ti", "Ti", "Zn", "Zn", "Zn", "Zn", "Zn", "Zn", "Zn", "Zn", "Zn", "Ti", "Ti", "Ti", "Zn", "Zn", "Zn"], "cartesian_positions_angstrom": [[-5.927, 6.19, -14.823], [-3.493, 7.644, -14.74], [-0.86, 2.856, -14.791], [-2.193, 5.344, -14.859], [1.65, 4.345, -14.693], [0.218, 6.74, -14.81], [-0.383, 4.842, -13.171], [0.813, 2.565, -12.811], [-3.859, 6.053, -12.674], [3.544, 3.16, -12.003], [-2.727, 3.55, -13.058], [1.047, 4.985, -10.899], [-5.626, 6.2, -11.821], [-2.474, 6.762, -11.362], [2.57, 3.936, -10.507], [-3.654, 4.042, -10.019], [-0.481, 4.392, -9.96], [-0.803, 7.488, -10.58], [-2.086, 4.85, -10.859], [3.054, 3.777, -8.655], [-1.52, 8.324, -8.948], [-0.144, 3.845, -8.165], [-3.232, 5.669, -7.443], [-1.667, 2.752, -7.601], [1.531, 2.844, -7.626], [1.445, 0.953, -7.912], [-0.071, 5.659, -7.383], [-3.277, 3.802, -8.113], [-1.632, 6.819, -7.635], [-3.204, 5.531, -5.451], [-1.597, 2.735, -5.596], [0.002, 5.524, -5.457], [0.011, -0.017, -5.555], [1.606, 2.803, -5.573], [-4.786, 6.482, -4.872], [-3.169, 3.677, -4.881], [-1.598, 6.416, -4.814], [3.193, 3.684, -4.898], [-0.007, 3.664, -4.91], [-4.783, 6.443, -2.917], [-3.188, 3.682, -2.917], [-1.594, 6.443, -2.917], [3.188, 3.682, -2.917], [0.0, 3.682, -2.917], [-3.188, 5.522, -2.277], [-1.594, 2.761, -2.277], [0.0, 5.522, -2.277], [0.0, 0.0, -2.277], [1.594, 2.761, -2.277], [-3.188, 5.522, -0.32], [-1.594, 2.761, -0.32], [0.0, 5.522, -0.32], [0.0, 0.0, -0.32], [1.594, 2.761, -0.32], [-4.783, 6.443, 0.32], [-3.188, 3.682, 0.32], [-1.594, 6.443, 0.32], [3.188, 3.682, 0.32], [0.0, 3.682, 0.32], [-4.783, 6.443, 2.277], [-3.188, 3.682, 2.277], [-1.594, 6.443, 2.277], [3.188, 3.682, 2.277], [0.0, 3.682, 2.277], [-3.188, 5.522, 2.917], [-1.594, 2.761, 2.917], [0.0, 5.522, 2.917], [0.0, 0.0, 2.917], [1.594, 2.761, 2.917], [-3.187, 5.519, 4.874], [-1.594, 2.759, 4.868], [-0.0, 5.517, 4.872], [0.001, -0.002, 4.872], [1.593, 2.76, 4.87], [-4.782, 6.444, 5.501], [-3.187, 3.674, 5.506], [-1.591, 6.44, 5.504], [3.187, 3.682, 5.503], [-0.003, 3.676, 5.514], [3.189, 3.683, 7.455], [-1.592, 6.438, 7.462], [-3.189, 3.666, 7.461], [-0.002, 3.673, 7.471], [1.594, 0.92, 7.455], [-3.19, 5.507, 8.065], [-0.005, 0.004, 8.073], [0.002, 5.509, 8.102], [1.602, 2.766, 8.098], [-1.596, 2.753, 8.13], [-3.191, 5.532, 10.015], [-0.03, 5.512, 10.062], [1.61, 2.745, 10.054], [-6.357, 5.515, 10.032], [-1.607, 2.744, 10.094], [1.598, 0.917, 10.614], [-1.608, 6.448, 10.597], [-3.222, 3.685, 10.711], [0.01, 3.649, 10.715], [3.21, 3.659, 10.762], [1.793, 0.94, 12.582], [-1.77, 6.557, 12.574], [-3.177, 3.728, 12.693], [-0.023, 3.56, 12.703], [3.189, 3.651, 12.755], [1.595, 4.602, 13.121], [-1.547, 4.572, 13.022], [-5.184, 4.795, 14.427], [0.481, 1.485, 14.633], [-3.206, 7.011, 14.734], [-1.759, 5.01, 15.024], [1.73, 3.496, 15.187], [-1.428, 2.637, 15.216], [0.696, 5.689, 15.369], [3.826, 3.184, 16.873], [-3.666, 5.011, 16.928], [-0.094, 3.914, 17.122], [1.419, 1.745, 17.143], [-1.282, 6.381, 17.101], [-2.494, 2.593, 17.378], [-5.565, 5.422, 18.962], [-1.883, 4.52, 19.037], [1.882, 3.515, 19.052], [-0.526, 2.127, 19.064], [-3.146, 6.818, 18.985], [0.489, 5.873, 19.024], [3.76, 3.067, 21.038], [-3.772, 4.947, 20.926], [-0.016, 4.037, 20.981], [1.334, 1.737, 20.982], [-1.345, 6.312, 20.985], [-2.397, 2.64, 20.96]]}}], "notes_on_the_results": {"notes": ["in cell 2 the two interfaces together hold much more N than the semiconductor's formula gives, as the search could add and remove atoms; a real contact with less N to draw on could have another barrier", "the search could add or remove atoms at the chemical potentials given, as if from a reservoir, and the interface energy includes what that gained; had the two crystals been their only source, with pure elements left over, the same cells would give 1.04 J/m², or less if those elements reacted in turn"]}, "run_times": ["structure search with the learned potential PET-MAD, 2 runs (77 to 131 atoms): 371 to 936 s each on 16 vCPUs (AMD EPYC, Intel Xeon).", "r²SCAN relaxation in our DFT code, 2 runs (77 to 131 atoms): 171 to 637 s each on 16 vCPUs (AMD EPYC, Intel Xeon).", "r²SCAN single point in our DFT code (77 atoms): 214 s on 16 vCPUs (AMD EPYC).", "r²SCAN single point in our DFT code (131 atoms): 230 s on 16 vCPUs (AMD EPYC)."]}